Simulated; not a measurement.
{"formula": "CuGaCr4Te8", "space_group": "F-43m", "property": "orbital make-up of the electronic states", "method": {"name": "r²SCAN+rVV10, with Löwdin's projections of the states", "program": "our DFT code", "known_error": "In our tests on 61 crystals, our DFT code and VASP agreed within 0.05 eV on a centre and 1 point on a share nine times in ten, but another choice of orbitals often changes a share by 10 to 60% of itself, and typically moves a centre by 0.1 eV, or by 0.3 for an early metal's d and 0.7 for a metal's p."}, "notes": ["Our DFT code projects the states on free atoms' orbitals, made orthogonal by Löwdin's method, and our own script averages over energy, so counts and shares are approximate.", "A shell's centre is the mean energy of the middle 80% of its filled states, over all its element's atoms, and its marks are the means around their 10% and 90% points. Its count includes its share of the bonds, so a formally empty shell has one too.", "Energies are from the Fermi level, and states are counted down to −12 eV, or −17 for Ga 4s, Ga 4p, Cr 3d, Te 5s and Te 5p. A shell may have gaps between its marks, so its centre is a mean and needn't be a level. Weight in a distant band can pull a mark far out, and the centre too.", "Densities of states are of both spins, and are converged to about 5%, except beside narrow peaks and in dips. Those at the Fermi level are averaged over about 0.1 eV, so beside a steep edge they take in its tail.", "The rest of the states lies in shells that aren't named, such as most elements' outer s, or in no orbital, as between the atoms. Most metals' empty p shells aren't projected on, so their neighbours' counts and shares take in part of that weight.", "These states are calculated without spin–orbit coupling, which would split Te 5p.", "The remaining notes are on the crystal's structure and ground state.", "r²SCAN+rVV10 can give a metal moments that are too large, or that the real one lacks, and can choose the wrong order."], "caution": "The crystal's structure or ground state is in some doubt; see the notes after the results.", "values": {"filled_shells": {"Cu 3d": {"electrons_per_atom": 9.8, "centre_eV": -2.48, "lower_mark_eV": -3.6, "upper_mark_eV": -1.4}, "Ga 4s": {"electrons_per_atom": 1.2, "centre_eV": -7.7, "lower_mark_eV": -12.4, "upper_mark_eV": -3.8}, "Ga 4p": {"electrons_per_atom": 1.9, "centre_eV": null, "lower_mark_eV": null, "upper_mark_eV": -1.9}, "Cr 3d": {"electrons_per_atom": 4.9, "centre_eV": -2.46, "lower_mark_eV": -4.4, "upper_mark_eV": -1.4}, "Te 5s": {"electrons_per_atom": 1.7, "centre_eV": -11.56, "lower_mark_eV": -12.5, "upper_mark_eV": -9.0}, "Te 5p": {"electrons_per_atom": 4.5, "centre_eV": -3.14, "lower_mark_eV": -5.3, "upper_mark_eV": -1.2}}, "states_at_the_fermi_level_per_eV_per_atom": 0.082, "mean_states_per_eV_per_atom_in_ranges_from_the_fermi_level": {"−1.5 to 0 eV": 0.42, "−0.3 to 0 eV": 0.15, "0 to 0.3 eV": 0.085, "0 to 1.5 eV": 0.37}, "shares_at_the_fermi_level_percent": {"Te 5p": 70, "Cr 3d": 13, "Cu 3d": 5, "Ga 4s": 4, "Ga 4p": 2, "Te 5s": 2, "the rest": 5}, "states_at_the_fermi_level_per_eV_per_atom_of_its_element": {"Cu 3d": 0.053, "Ga 4s": 0.044, "Ga 4p": 0.021, "Cr 3d": 0.037, "Te 5s": 0.002, "Te 5p": 0.1}}, "structure": {"cell": {"a": 11.297}, "sites": [["Cu", "4a", 0, 0, 0], ["Ga", "4c", 0.25, 0.25, 0.25], ["Cr", "16e", 0.6287, 0.6287, 0.6287], ["Te", "16e", 0.3849, 0.3849, 0.3849], ["Te", "16e", 0.8681, 0.8681, 0.8681]], "relaxed_in": "r²SCAN+rVV10", "starting_structure": "a calculated one, made by putting other elements into a structure from the Materials Project or the Crystallography Open Database and relaxing it with the learned potential PET-OMat"}, "ground_state": {"method": "r²SCAN+rVV10", "program": "our DFT code", "energy_above_hull_meV_per_atom": 0, "magnetic_order": "ferromagnetic", "kind_of_order_is_decided_in_this_method": false}, "notes_on_the_results": {"notes": ["Part of Ga 4p lies far down, among the s bands, which pull its lower mark down to −11.8 eV, and can pull its centre too, which comes out at −5.54 eV, so neither is given as a value.", "Within 1.5 eV of the Fermi level the density of states, per eV and atom and averaged over about 0.1 eV, is highest (0.85) at the lower end of that range. Within 1.5 eV of the Fermi level it is lowest (0.052) at +0.10 eV.", "The remaining notes are on the crystal's structure and ground state.", "The magnetic order is undecided, since the lowest states are too close to rank with confidence.", "Spin–orbit coupling takes the ground state's density of states at the Fermi level from 0.08 to 0.11 per eV per atom."]}, "run_times": {"this_property": ["Our DFT code, r²SCAN+rVV10 single point with density of states (14 atoms, 6×6×6 k-mesh, 10×10×10 k-mesh for the density of states, spin-polarised): 63 s on 16 vCPUs (AMD EPYC)."]}}